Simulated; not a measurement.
{"formula": "Sr2Cu2CoO2S2", "space_group": "I4/mmm", "property": "orbital make-up of the electronic states", "method": {"name": "r²SCAN, with Löwdin's projections of the states", "program": "our DFT code", "known_error": "In our tests on 61 crystals, our DFT code and VASP agreed within 0.05 eV on a centre and 1 point on a share nine times in ten, but another choice of orbitals often changes a share by 10 to 60% of itself, and typically moves a centre by 0.1 eV, or by 0.3 for an early metal's d and 0.7 for a metal's p."}, "notes": ["Our DFT code projects the states on free atoms' orbitals, made orthogonal by Löwdin's method, and our own script averages over energy, so counts and shares are approximate.", "A shell's centre is the mean energy of the middle 80% of its filled states, over all its element's atoms, and its marks are the means around their 10% and 90% points. Its count includes its share of the bonds, so a formally empty shell has one too.", "What a shell has below the lowest energy that is counted, as in the 2s bands of N, O and F, is left out, so its count can be short.", "Energies are from the valence-band top, and states are counted down to −12 eV. A shell may have gaps between its marks, so its centre is a mean and needn't be a level. Weight in a distant band can pull a mark far out, and the centre too.", "The shares of the highest filled and the lowest empty state are means over any states that are degenerate with them. Those within 0.3 eV can differ, since a flatter band nearby can outweigh that state.", "The rest of the states lies in shells that aren't named, such as most elements' outer s, or in no orbital, as between the atoms. Most metals' empty p shells aren't projected on, so their neighbours' counts and shares take in part of that weight.", "The empty d shell of Sr is projected on for the shares, and not for the counts.", "The d shell of Sr is wide enough to take in part of the neighbours' states, so its weight in the filled states can be too high.", "The remaining notes are on the crystal's structure and ground state.", "r²SCAN can choose the wrong magnetic order, or give one to a crystal that really has none.", "r²SCAN puts the magnetic metals Cr, Fe and Co too low in energy beside many of their compounds, so this crystal's energy above the hull may be too high."], "caution": "The crystal's structure or ground state is in some doubt; see the notes after the results.", "structure": {"cell": {"a": 3.94, "c": 18.192}, "sites": [["Sr", "4e", 0, 0, 0.4076], ["Cu", "4d", 0, 0.5, 0.25], ["Co", "2a", 0, 0, 0], ["O", "4c", 0, 0.5, 0], ["S", "4e", 0, 0, 0.174]], "relaxed_in": "r²SCAN", "starting_structure": "a measured one from the Crystallography Open Database"}, "values": {"filled_shells": {"Cu 3d": {"electrons_per_atom": 9.8, "centre_eV": -2.06, "lower_mark_eV": -3.9, "upper_mark_eV": -0.8}, "Co 3d": {"electrons_per_atom": 7.2, "centre_eV": -2.52, "lower_mark_eV": -5.3, "upper_mark_eV": -0.3}, "O 2p": {"electrons_per_atom": 5.3, "centre_eV": -3.77, "lower_mark_eV": -5.8, "upper_mark_eV": -1.6}, "S 3p": {"electrons_per_atom": 5.2, "centre_eV": -3.91, "lower_mark_eV": -5.7, "upper_mark_eV": -0.7}}, "shares_within_0.3_eV_of_the_valence_band_top_percent": {"Co 3d": 37, "S 3p": 22, "Cu 3d": 21, "O 2p": 14, "Sr 4d": 2, "the rest": 4}, "shares_within_0.3_eV_of_the_conduction_band_bottom_percent": {"Co 3d": 79, "O 2p": 6, "Sr 4d": 4, "S 3p": 3, "Cu 3d": 1, "the rest": 7}, "shares_of_the_highest_filled_state_percent": {"O 2p": 53, "Co 3d": 43, "the rest": 4}, "shares_of_the_lowest_empty_state_percent": {"Co 3d": 67, "Sr 4d": 5, "O 2p": 4, "the rest": 23}}, "ground_state": {"method": "r²SCAN", "program": "our DFT code", "energy_above_hull_meV_per_atom": 65, "magnetic_order": "antiferromagnetic"}, "notes_on_the_results": {"notes": ["The remaining notes are on the crystal's structure and ground state.", "A distortion to a lower symmetry strains the crystal by up to 0.9%, which is averaged out in the structure that is given.", "Without a U, the gap in r²SCAN of a compound with moments on an open d shell can be several times too narrow."]}, "run_times": {"this_property": ["Our DFT code, r²SCAN single point with density of states, 2 runs (18 atoms, 5×5×5 k-mesh, 1,210-point k-mesh for the density of states, spin-polarised): 80 to 85 s each on 16 vCPUs (AMD EPYC).", "Of these, the runs added for the analysis of the shells (methods run: r²SCAN) used 21 vCPU-minutes.", "Of these, the runs added for the analysis of the band edges (methods run: r²SCAN) used 23 vCPU-minutes.", "A calculation may also rest on runs that weren't added for it."]}}